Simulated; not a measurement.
{"formula": "Rb3Tl2I5", "space_group": "C2/m", "property": "point defect", "of": {"defect": "O on I's site", "site": ["I", "2c", 0, 0, 0.5]}, "method": {"name": "r²SCAN+rVV10 supercell at one k-point, searched from several starting structures in PBEsol, corrected for its size, and set against HSE06's band edges", "program": "VASP 6.6.1, with our DFT code for the band edges and the permittivity, and pydefect 0.10.1 for the correction", "known_error": "Twenty-four acceptors' levels were 0.26 eV from measured ones on average, and mostly too deep; formation energies were 0.5 eV off for Schottky and Frenkel pairs, nearly all in halides, and a like calculation of neutral oxygen vacancies was 0.8 eV off."}, "notes": ["The remaining notes are on the crystal's structure and ground state.", "Without spin–orbit coupling, the gap in r²SCAN+rVV10 of a halide of Tl or Pb is typically about 10% too narrow.", "With spin–orbit coupling a gap in r²SCAN+rVV10 is usually too narrow, so it needn't be nearer the real one than the gap without."], "caution": "Some of these results are doubtful; see the notes after them.", "values": {"host_band_gap_eV": 3.81, "stable_charges": [1, 0, -1], "transition_levels": [{"charges": "+1/0", "above_valence_band_eV": 0.69, "below_conduction_band_eV": 3.11}, {"charges": "0/-1", "above_valence_band_eV": 1.01, "below_conduction_band_eV": 2.79}], "formation_energy_with_fermi_level_at_valence_band_top_eV": {"+1": 1.28, "0": 1.97, "-1": 2.99}, "formation_energy_with_fermi_level_in_mid_gap_eV": 1.08, "growth_for_these_energies": {"favours_the_defect": "most", "chemical_potentials_from_elements_at_0_K_eV": {"O": -1.3, "I": -1.06}, "in_equilibrium_with": ["the phases into which the crystal would decompose, in its place", "I₂ gas at 1000 K and 1 bar", "solid TlI from the Materials Project", "solid Tl₃OI from Alexandria"]}, "unpaired_electrons": {"+1": 0, "0": 1, "-1": 0}, "capture_of_a_carrier": {"charge_before": 0, "captures": "electron", "zero_phonon_line_eV": 2.79, "relaxation_energy_eV": 0.62, "mean_phonon_energy_meV": 8, "huang_rhys_factor": 80.5, "classical_barrier_to_nonradiative_capture_eV": 1.92, "emission_peak_if_radiative_eV": 2.18, "emission_width_at_300_K_eV": 0.42}}, "structure": {"cell": {"a": 16.777, "b": 5.072, "c": 12.377, "beta": 119.38}, "sites": [["Rb", "2a", 0, 0, 0], ["Rb", "4i", 0.2038, 0, 0.7958], ["Tl", "4i", 0.4021, 0, 0.5961], ["I", "2c", 0, 0, 0.5], ["I", "4i", 0.1962, 0, 0.3111], ["I", "4i", 0.402, 0, 0.1075]], "relaxed_in": "r²SCAN+rVV10", "starting_structure": "a calculated one from the Alexandria database"}, "ground_state": {"method": "r²SCAN+rVV10", "program": "our DFT code", "energy_above_hull_meV_per_atom": 13, "magnetic_order": "none"}, "notes_on_the_results": {"notes": ["Charges from +1 to −1 were calculated, in a supercell of 50 atoms whose images lie 12.4 Å apart. There, at one mean-value k-point, away from Γ, VASP relaxed twelve defect structures with PBEsol, and then, with r²SCAN+rVV10, the best at each charge that the defect held. A relaxation stops, often at its first step in the second functional, once it is predicted to gain under 4 meV more in the first or 8 meV in the second, and that gain is counted. One that runs out of steps may have up to 50 meV left. The size correction (after Kumagai and Oba) uses a static permittivity of 6.9 to 8.9 by axis. Of three sites it is on the one that is lowest at a charge of −1, by 0.03 and 0.55 eV in PBEsol. Its other charges were started only there, and on another site its levels may differ.", "Aligned by the mean electrostatic potential, HSE06's valence-band top lies 0.22 eV below r²SCAN+rVV10's, and its conduction-band bottom 0.19 eV above r²SCAN+rVV10's, whose gap is 3.40 eV with the supercell's settings. These values leave out spin–orbit coupling, which narrows the ground state's gap by 0.44 eV. Unless it is said below, a deep level stays put while those edges move, so its depth changes by that edge's shift.", "At a charge of −1, it has 4 Tl at 2.55 Å and 2 Rb at 3.23 Å, where I had 4 Tl at 3.53 Å and 2 Rb at 3.58 Å, and 4 Tl atoms have moved 1.0 Å towards the defect's site. At a charge of 0, with one unpaired electron and 53% of the atoms' spin on one O, it has 4 Tl at 2.36 to 3.15 Å and 2 Rb at 3.26 Å, where I had 4 Tl at 3.53 Å and 2 Rb at 3.58 Å, and 2 Tl atoms have moved 1.1 to 1.2 Å towards the defect's site. At a charge of +1, it has 1 I at 1.94 Å, 2 Tl at 2.74 Å and 1 Rb at 3.10 Å, where I had 4 Tl at 3.53 Å and 2 Rb at 3.58 Å (of which 1 Rb is now 4.40 Å away and 2 Tl are now 5.63 Å away), and lies 2.4 Å off the site, and one Rb atom has moved 0.9 Å towards the defect's site.", "These energies put the crystal 13 meV per atom above its competing phases of other formulas, which is within the functional's error, so it is taken as level with them, which narrows the chemical potentials' range or fixes them.", "At a charge of 0 the defect can capture an electron from the conduction-band bottom, which frees 2.79 eV. The atoms then move, by 13.0 amu^½ Å in mass-weighted distance, and give 0.62 eV to phonons, so the emission peaks at 2.18 eV. Of that relaxation, 0.24 eV is the correction for the cell's size, mostly for the ions' polarisation beyond it. The motion and its forces are only those within the cell. By the forces that set off that motion, the phonons' mean energy is 8 meV, and so the Huang–Rhys factor is 81. That makes the band 0.16 eV wide at half its height in the cold, and 0.42 eV at 300 K. The two states' parabolas cross 1.9 eV up, which is the classical barrier to capture without light. Any error in HSE06's gap passes into these energies. Stiff modes rule the phonons' mean energy, so the Huang–Rhys factor is a lower bound. The electron is taken from its band's edge, though by this method it first traps itself in this crystal, by 0.31 eV, which would lower the zero-phonon line by as much. In our tests in GaN, this method's emission peaks were 0.15 to 0.9 eV too low.", "I₂ and O₂ are taken as no richer than at 1000 K and 1 bar, and all else is at 0 K. With the Fermi level less than 0.82 eV below the conduction-band bottom its energy is below zero, so it would form until it had pushed the Fermi level back.", "At a charge of +1 it has moved so far that it is really an interstitial beside a vacancy. Only the nearest neighbours are listed, so longer bonds may be left out. In such a compound of Tl, HSE06's gap may be too wide as well as too narrow, and the levels' depths err with it. The edges' error also passes into the formation energies of charged states, and of those with a shallow or localised carrier."]}, "run_times": {"this_property": ["Our DFT code, r²SCAN single point, 2 runs (10 atoms): 10 s (20 k-points) and 22 s (108 k-points) on 4 vCPUs (Intel Xeon).", "Our DFT code, r²SCAN single point with band energies (10 atoms, 20 k-points, bands at 62 k-points): 12 s on 16 vCPUs (Intel Xeon).", "Our DFT code, r²SCAN single point with band energies, 2 runs (10 atoms): 16 s (54 k-points, bands at 4 k-points) and 44 s (20 k-points, bands at 44 k-points) on 4 vCPUs (Intel Xeon).", "Our DFT code, HSE06 single point with band energies (10 atoms, 16 k-points, bands at 4 k-points): 77 s on 16 vCPUs (AMD EPYC).", "Our DFT code, r²SCAN DFPT Γ-point phonons, permittivity and Born charges with their ground state (10 atoms, 20 k-points, further k-points of its own for the field's response): 71 s on 16 vCPUs (Intel Xeon).", "pydefect, finite-size charge corrections, 13 runs: 2 to 4 s each on 4 vCPUs, summing to 33 s.", "Its runs, timed or not, include those on the perfect crystal, and any on an element, but not those behind its hull of competing phases."]}}